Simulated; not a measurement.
{"formula": "Mn5Co2", "space_group": "R-3m", "property": "magnetic ground state among collinear orders", "method": {"name": "r²SCAN", "program": "dft", "known_error": "On metals of V to Ni other than oxides and halides in our tests, it told rightly whether a magnet has a net moment or is an antiferromagnet in 82 of 96, made strong magnets' net moments 14% too large on average, and gave moments to 13 of 22 that have no magnetic order. Its competing phases and elements may have used one too. Put on one zero, their energies agreed within 0.13 meV per atom in nine of ten, but about one magnetic run in fifty ended in another state."}, "notes": ["The moments are spins alone, and a site's is that within a sphere whose radius is about 0.4 of its atom's shortest bond.", "A label such as Mn1 counts that element's sites, in the structure's order.", "r²SCAN puts the magnetic metals Cr, Fe and Co too low in energy beside many of their compounds, so one that has been made can seem unstable, most of all where that element is among its competing phases.", "r²SCAN can give a metal moments that are too large, or that the real one lacks, and can choose the wrong order.", "r²SCAN's large moments on Mn made several metals' volumes over 5% too large in our tests."], "caution": "Some of these results are doubtful; see the notes after them.", "values": {"magnetic_order": "antiferromagnetic", "kind_of_order_is_decided_in_this_method": true, "net_moment_μB_per_formula_unit": 0.0, "site_moments_μB": {"Mn1": [3.37, -3.37], "Mn3": [3.36, -3.36], "Mn2": [3.48, -3.48], "Co": [1.65, -1.65]}, "list_of_orders": [{"order": "the ground state's order (spins opposed in none of the Co–Mn3 pairs at 2.47 Å, all of the Mn1–Mn2 pairs at 2.47 Å and all of the Mn2–Mn2 pairs at 2.62 Å)", "energy_meV_per_magnetic_atom": -52}, {"order": "spins opposed in none of the Co–Mn3 pairs at 2.47 Å, all of the Mn1–Mn2 pairs at 2.47 Å and none of the Mn2–Mn2 pairs at 2.62 Å", "energy_meV_per_magnetic_atom": 0}, {"order": "spins opposed in none of the Co–Mn3 pairs at 2.47 Å, half of the Mn1–Mn2 pairs at 2.47 Å and all of the Mn2–Mn2 pairs at 2.62 Å", "energy_meV_per_magnetic_atom": 29}, {"order": "spins opposed in all of the Co–Mn3 pairs at 2.47 Å, half of the Mn1–Mn2 pairs at 2.47 Å and all of the Mn2–Mn2 pairs at 2.62 Å", "energy_meV_per_magnetic_atom": 81}]}, "structure": {"cell": {"a": 4.172, "c": 17.743}, "sites": [["Mn", "3a", 0, 0, 0], ["Mn", "6c", 0, 0, 0.1412], ["Mn", "6c", 0, 0, 0.4236], ["Co", "6c", 0, 0, 0.2836]], "relaxed_in": "r²SCAN", "starting_structure": "a calculated one from the Alexandria database"}, "ground_state": {"method": "r²SCAN", "program": "dft", "energy_above_hull_meV_per_atom": 65}, "notes_on_the_results": {"notes": ["By their coarse meshes of k-points, the list's energies can be several meV off.", "The crystal's relaxation moved far from the starting structure.", "The crystal's relaxation began in space group C2/c with 14 atoms in the primitive cell, and ended within 0.03 Å of the higher symmetry of space group R-3m.", "Spins are parallel out to 2.48 Å, and opposed in all of the Mn1–Mn2 pairs at 2.51 Å and in none of the Co–Mn3 pairs at 2.51 Å.", "This is the lowest state found from 72 collinear starts. The list's distances and energies, per Mn or Co atom, are from rougher runs with fewer k-points, on the structure relaxed from parallel spins. With the two compared states relaxed and with the full k-points, this state lies 61 meV per Mn or Co atom below the state that parallel spins led to. Some spins of a parallel start turned over by themselves, so there is no relaxed parallel state to compare with. One of the rougher runs did end with its spins parallel on Mn1, Mn3 and Mn2 with Co opposed (1.1 μB on Co), at +477 on the list's scale. The list leaves out further states, from +65 up."]}}